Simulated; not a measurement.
{"formula": "CuInTe2", "space_group": "I-42d", "property": "relaxed structure and ground state", "method": {"name": "r²SCAN", "program": "ABINIT 10.8.3", "in_general": "The crystal is relaxed with density functional theory in ABINIT, a plane-wave PAW code, using r²SCAN, a meta-GGA functional, with spin. DFT starts from a learned potential's guess (PET-MAD or PET-OMat) where that lies near the starting structure, and from the starting structure too where the guess goes far. A few collinear magnetic orders are tried wherever a moment survives, and the relaxation keeps the starting symmetry unless such an order lowers it. All this is at 0 K, for perfectly ordered crystals, without zero-point energy, spin–orbit coupling, a Hubbard U or long-range dispersion forces. ABINIT's PAW files are the JTH set, which was made with PBE.", "caveats": ["Spin–orbit coupling, which is left out, may narrow or close this gap. In our tests on 257 tellurides, pooled over methods from PBE and r²SCAN to hybrids and G₀W₀, it took 0.2 eV off the gap in the median, and up to 0.6."]}, "values": {"volume_Å3_per_atom": 30.45, "density_g_per_cm3": 5.91, "formation_energy_eV_per_atom": -0.36, "band_gap_eV": 0.41, "least_direct_gap_eV": 0.41, "magnetic_order": "none"}, "structure": {"cell": {"a": 6.249, "c": 12.477}, "sites": [["Cu", "4a", 0, 0, 0], ["In", "4b", 0, 0, 0.5], ["Te", "8d", 0.2176, 0.25, 0.125]], "relaxed_in": "r²SCAN", "starting_structure": "a measured one from the Crystallography Open Database", "before_relaxation": {"space_group": "I-42d", "cell": {"a": 6.167, "c": 12.34}, "sites": [["Cu", "4a", 0, 0, 0], ["In", "4b", 0, 0, 0.5], ["Te", "8d", 0.225, 0.25, 0.125]]}}, "measured": ["Measured at an unlisted temperature: a = 6.167 Å and c = 12.340 Å (Hahn et al., Zeitschrift für anorganische und allgemeine Chemie 271, 153, 1953; COD 1542207). The relaxed volume is 3.8% larger. In the measured cell, the relaxed fractional coordinates put every atom within 0.05 Å of its measured place."], "notes_on_the_results": {"notes": ["Relaxed CuInTe₂: space group I-42d, 8 atoms in the primitive cell, 30.45 Å³ per atom, 5.91 g/cm³", "Neighbours: Cu has 4 Te at 2.59 Å [CuTe₄ tetrahedron]. In has 4 Te at 2.83 Å [InTe₄ tetrahedron]. Te has 2 Cu at 2.59 Å and 2 In at 2.83 Å.", "Formation energy: −0.360 eV per atom, from fcc Cu (space group Fm-3m), fcc In (space group Fm-3m) and trigonal Te (space group P3_121).", "Magnetism: no moments survive from a start with parallel spins.", "Band gap (r²SCAN): 0.41 eV, direct, at Γ. Spin–orbit coupling, which is left out, may narrow or close this gap. In our tests on 257 tellurides, pooled over methods from PBE and r²SCAN to hybrids and G₀W₀, it took 0.2 eV off the gap in the median, and up to 0.6."]}, "run_times": {"this_calculation": ["ABINIT, r²SCAN single point, 3 runs (8 atoms): from 2.1 min (75 k-points) to 3.0 min (128 k-points) on 16 vCPUs (Intel Xeon), summing to 8.0 min.", "The learned potential PET-OMat, finite-difference Hessian to precondition DFT's relaxation (8 atoms): 9 s on 4 vCPUs (AMD EPYC).", "ABINIT, r²SCAN relaxation (8 atoms, 36 k-points, 3 steps): 6.3 min on 16 vCPUs (Intel Xeon).", "ABINIT, r²SCAN single point with band energies (8 atoms, 75 k-points, bands at 64 k-points): 3.4 min on 16 vCPUs (Intel Xeon).", "Together these used 4.7 vCPU-hours."]}}